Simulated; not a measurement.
{"formula": "Mg2ZnO3", "space_group": "Cmc2_1", "property": "point defect", "of": {"defect": "Al on Zn's site"}, "method": {"name": "r²SCAN supercell at one k-point, searched from several starting structures in PBEsol, relaxed in VASP, given its energies by single points in our DFT code, corrected for its size, and set against HSE06's band edges", "program": "VASP 6.6.1 for the supercells' structures, with our DFT code for their energies, our DFT code for the band edges and the permittivity, and pydefect 0.10.1 for the correction", "known_error": "Twenty donors' levels were 0.15 eV from measured ones on average, but the seven deeper than 0.1 eV were 0.4 off and the worst 1.4; formation energies were 0.5 eV off for Schottky and Frenkel pairs, nearly all in halides, and a like calculation of neutral oxygen vacancies was 0.8 eV off. All those tests but the oxygen vacancies' had VASP's energies for the supercells, and not our DFT code's. The cells weren't relaxed again in our DFT code, which would usually change the energies only slightly."}, "notes": ["Charges from +1 to −1 were calculated, in a supercell of 72 atoms whose images lie 9.8 Å apart. There, at one mean-value k-point, away from Γ, VASP relaxed ten defect structures with PBEsol, and then, with r²SCAN, the best at each charge that the defect held. A relaxation stops, often at its first step in the second functional, once it is predicted to gain under 4 meV more in the first or 8 meV in the second, and that gain is counted. One that runs out of steps may have up to 50 meV left. The size correction (after Kumagai and Oba) uses a static permittivity of 6.1 to 7.3 by axis.", "The remaining notes are on the crystal's structure and ground state.", "The gap in r²SCAN is typically 20 to 30% too narrow, by our tests."], "caution": "Some of these results are doubtful; see the notes after them.", "values": {"host_band_gap_eV": 4.3, "stable_charges": [1, 0], "further_charges_may_be_stable": true, "transition_levels": [{"charges": "+1/0", "above_valence_band_eV": 4.19, "below_conduction_band_eV": 0.11, "kind": "shallow donor"}], "formation_energy_with_fermi_level_at_valence_band_top_eV": {"+1": -2.92, "0": 1.26}, "formation_energy_with_fermi_level_in_mid_gap_eV": -0.77, "growth_for_these_energies": {"favours_the_defect": "most", "chemical_potentials_from_elements_at_0_K_eV": {"Al": -3.59, "Zn": 0.0}, "in_equilibrium_with": ["the phases into which the crystal would decompose, in its place", "elemental Zn", "solid ZnO from the Materials Project", "solid ZnAl₂O₄ from the Materials Project"]}}, "structure": {"cell": {"a": 9.781, "b": 5.645, "c": 5.131}, "sites": [["Mg", "8b", 0.1663, 0.168, 0], ["Zn", "4a", 0, 0.3324, 0.4979], ["O", "4a", 0, 0.3329, 0.8865], ["O", "8b", 0.1677, 0.1648, 0.3856]], "relaxed_in": "r²SCAN", "starting_structure": "a calculated one from the Alexandria database"}, "ground_state": {"method": "r²SCAN", "program": "our DFT code", "energy_above_hull_meV_per_atom": 72, "magnetic_order": "none"}, "notes_on_the_results": {"notes": ["Aligned by the mean electrostatic potential, HSE06's valence-band top lies 0.87 eV below r²SCAN's, and its conduction-band bottom 0.26 eV above r²SCAN's, whose gap is 3.17 eV with the supercell's settings. Unless it is said below, a deep level stays put while those edges move, so its depth changes by that edge's shift.", "The formation energies and levels are from single points in our DFT code with r²SCAN, at the same k-point, on the structures that VASP relaxed: the perfect cell's and the defect's at a charge of +1. The elements' energies are our DFT code's too, as the chemical potentials are. The structures, the spins, the orbitals that decide which states count and the band masses are VASP's. So are r²SCAN's own gap and band edges above.", "The level (+1/0) is shallow: no deeper state of its electron was found by a search that began in PBEsol, and a hydrogen-like model with a calculated band mass of 0.34 free-electron masses binds it by roughly 0.11 eV.", "At a charge of +1, it has 4 O at 1.80 Å, where Zn had 4 O at 1.98 Å.", "These energies put the crystal 72 meV per atom above its competing phases of other formulas, so it is taken as level with them, which narrows the chemical potentials' range or fixes them.", "At a charge of −1 the extra electrons spread widely from each of the search's usual starting structures that settled in PBEsol, whose conduction band lies too low. So four distorted starting structures were relaxed again at a k-point where that band lies 0.94 eV higher. None gave a settled structure with those electrons localised in the gap. A DX centre isn't ruled out.", "O₂ is taken as no richer than at 1000 K and 1 bar, and all else is at 0 K. With the Fermi level less than 2.92 eV above the valence-band top its energy is below zero, so it would form until it had pushed the Fermi level back. No growth is in equilibrium with so unstable a crystal. Its own atoms' chemical potentials are on average 0.07 eV higher than those that are used, and one element's may be many times that, which would shift the formation energies, but not the levels.", "Only the nearest neighbours are listed, so longer bonds may be left out. HSE06 often makes so wide a gap too narrow, by a few tenths of an eV or, in the widest, by over 2 eV, so levels may lie further from one edge or both than is given, and one just inside the true gap may be missed. The edges' error also passes into the formation energies of charged states, and of those with a shallow or localised carrier.", "The remaining notes are on the crystal's structure and ground state.", "Another structure of this formula, one from the Materials Project in space group P-3m1, lies 38 meV per atom below the crystal."]}, "run_times": {"this_property": ["Our DFT code, r²SCAN single point (12 atoms, 72 k-points): 8 s on 4 vCPUs (AMD EPYC).", "Our DFT code, HSE06 single point (12 atoms, 36 k-points): 18 s on 16 vCPUs (AMD EPYC).", "Our DFT code, r²SCAN single point with band energies (12 atoms, 150 k-points, bands at 4 k-points): 12 s on 4 vCPUs (AMD EPYC).", "Our DFT code, r²SCAN DFPT Γ-point phonons, permittivity and Born charges with their ground state (12 atoms, 72 k-points, further k-points of its own for the field's response): 24 s on 16 vCPUs (AMD EPYC).", "pydefect, finite-size charge corrections, 9 runs: 2 to 3 s each on 4 vCPUs (AMD EPYC), summing to 21 s.", "Our DFT code, r²SCAN single point, 2 runs (72 atoms, 1 k-point): 21 s and 48 s (charged cell) on 4 vCPUs (Intel Xeon).", "Its runs, timed or not, include those on the perfect crystal, and any on an element, but not those behind its hull of competing phases."]}}